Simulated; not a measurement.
{"formula": "C12H10Cl2N2Zn", "space_group": "P-1", "property": "band gap under pressure", "method": {"name": "r²SCAN+rVV10, from cells of slightly less and more volume with the shape and atoms relaxed, at 0 K", "program": "dft", "known_error": "In our tests of r²SCAN on nine mostly stiff crystals without moments, the gap's dE/d ln V was on average 1.0 eV from the measured one and its dE/dP 7 meV per GPa, though a soft crystal's error per GPa can be many times that."}, "notes": ["Its molecules, chains or layers are only weakly bound to one another, so the modulus, and any slope per GPa, is rough.", "The remaining notes are on the crystal's structure and ground state.", "The gap in r²SCAN+rVV10 is typically 20 to 30% too narrow, by our tests."], "caution": "The crystal's structure or ground state is in some doubt; see the notes after the results.", "structure": {"cell": {"a": 4.937, "b": 8.301, "c": 14.552, "alpha": 77.52, "beta": 93.57, "gamma": 92.7}, "sites": [["N", "2i", 0.1847, 0.3165, 0.3292], ["N", "2i", 0.1882, 0.6608, 0.1584], ["H", "2i", -0.1184, 0.2173, 0.7369], ["H", "2i", 0.1355, 0.4633, 0.424], ["H", "2i", 0.1119, 0.2792, 0.0588], ["H", "2i", 0.1344, 0.0484, 0.6756], ["H", "2i", 0.2166, 0.1518, 0.2432], ["H", "2i", 0.2423, 0.5578, 0.0442], ["H", "2i", 0.2232, 0.7151, 0.4915], ["H", "2i", 0.2386, 0.0428, 0.8298], ["H", "2i", 0.467, 0.1182, 0.5664], ["H", "2i", 0.4741, 0.096, 0.0783], ["Zn", "2i", 0.422, 0.4944, 0.2498], ["C", "2i", -0.067, 0.6503, 0.5965], ["C", "2i", -0.0596, 0.2261, 0.8087], ["C", "2i", 0.0686, 0.2618, 0.9876], ["C", "2i", 0.0806, 0.9347, 0.6528], ["C", "2i", 0.1135, 0.1746, 0.3027], ["C", "2i", 0.1279, 0.6463, 0.0694], ["C", "2i", 0.1316, 0.7521, 0.5492], ["C", "2i", 0.1386, 0.1294, 0.8612], ["C", "2i", 0.213, 0.1488, 0.9528], ["C", "2i", 0.2144, 0.8977, 0.5782], ["C", "2i", 0.4277, 0.0106, 0.5358], ["C", "2i", 0.4286, 0.059, 0.0117], ["Cl", "2i", 0.3662, 0.635, 0.8425], ["Cl", "2i", 0.5973, 0.6394, 0.3541]], "relaxed_in": "r²SCAN+rVV10", "starting_structure": "a measured one from the Crystallography Open Database"}, "values": {"gap_slope_with_pressure_meV_per_GPa": -178, "gap_slope_with_log_volume_eV": 2.3, "least_direct_gap_slope_with_log_volume_eV": 1.73, "hydrostatic_bulk_modulus_GPa": 12.9}, "ground_state": {"method": "r²SCAN+rVV10", "program": "dft", "energy_above_hull_meV_per_atom": 200, "band_gap_eV": 2.48, "magnetic_order": "none"}, "notes_on_the_results": {"notes": ["With 2% less and more volume (steps of 0.02 in ln V), and the shape and atoms relaxed, the pressure changes by +0.29 and −0.22 GPa, which is a bulk modulus of 12.9 GPa. Each 1% of volume changes a by 0.64%, b by 0.04% and c by 0.34%, and the angles too.", "The r²SCAN+rVV10 gap changes by −48 meV when squeezed and by +44 meV when stretched, so dE/d ln V is 2.30 eV and dE/dP is −178.5 meV per GPa.", "The least direct gap changes by −36 meV when squeezed and by +33 meV when stretched, so its dE/d ln V is 1.73 eV and its dE/dP is −134.1 meV per GPa.", "The remaining notes are on the crystal's structure and ground state.", "The crystal's relaxation moved far from the starting structure.", "Its volume ends 8% smaller and its cell's a ends 7% shorter than in the measured structure from which it began. The calculation leaves out thermal and zero-point expansion."]}, "run_times": {"this_property": ["r²SCAN+rVV10 relaxation in a fixed cell, 11 runs (54 atoms, 80 k-points): from 45 s (1 step) to 2.2 min (8 steps) on 16 vCPUs (Intel Xeon), summing to 17 min.", "r²SCAN+rVV10 single point with band energies, 3 runs (54 atoms, bands at 44 k-points): from 18 s to 24 s (both of those: 24 k-points) on 16 vCPUs (Intel Xeon), summing to 61 s.", "Together these used 4.9 vCPU-hours."]}}